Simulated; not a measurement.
{"material": "amorphous SiO₂/largely crystalline HfO₂ with an oxide layer of 75% B and 25% Lu", "family": "dipole layers between amorphous silica and largely crystalline hafnia", "design": {"dopant": "Lu", "codopant": "B", "share": 75}, "added_cations_1e14_per_cm2": {"B": 5.44, "Lu": 1.81}, "method": "Learned potentials made this structure. NEP89 quenched the two films, and PET-MAD relaxed them, and then, with every mass set to 25 u, melted the middle of the stack at 5000 K, held it at 3200 K for 4.5 ps, cooled it to 1400 K in 9 ps and then to 100 K, and relaxed it. r²SCAN at 500 eV (PAW, Γ point, dipole correction) then relaxed it for up to 12 steps, towards 0.12 eV/Å. Atoms tagged 0 stayed where the potentials put them, and those tagged 2 moved as one body. The undoped stacks' and crystalline oxides' values were calculated beforehand in the DFT code, with the same PAW files. A threshold shift is the vacuum step of a blank, which is the same stack with a layer of HfO₂, less this stack's.", "check_against_measurements": "This method missed its check: for six elements, differences between mean shifts were 0.32 V off, where 0.25 was allowed and predicting no change gives 0.44. That supports a large change's direction, and not its size. The other quantities are unchecked. No measured shift was compared for B. No measured shift was compared for Lu.", "limits": "There is no silicon channel, gate metal or fixed charge, and the layer was put at the interface by hand. The potentials have no explicit long-range electrostatics. PET-MAD's energies favour large dipoles more than r²SCAN's do, so it probably exaggerates differences between layers. The slab's free faces can set its gap. The melt's height is fixed by an assumed volume for each oxide, which the added thickness mostly repeats.", "note": "This is one small glass. Its step scatters from glass to glass by 0.6 to 1.2 V, depending on the layer, so only the mean of many is a prediction. A state's shares are as the DFT code divides it among the atoms, and another division would give other shares.", "zero_of_the_shifts": "The blank only adds HfO₂ to HfO₂, which should shift nothing, yet its vacuum step lies 0.26 ± 0.05 V from that of the stack with no layer, for an unknown cause. So the zero of these shifts is unsure by about that much, and those from the blank were mostly more negative than the measured ones. This layer's mean shift is negative from the blank and positive from the stack with no layer, so the calculation doesn't show which way it moves a threshold.", "threshold_shift_of_all_cells_V": {"mean": -0.133, "standard_error": 0.079, "cells": 128, "mean_from_the_stack_with_no_layer": 0.132}, "r2SCAN": {"vacuum_step_hafnia_less_silica_eV": -1.54, "slab_gap_eV": 3.92, "highest_filled_state_shares": {"O": 0.92, "Si": 0.04, "Hf": 0.0, "B": 0.0, "Lu": 0.03}, "lowest_empty_state_shares": {"O": 0.39, "Si": 0.0, "Hf": 0.6, "B": 0.01, "Lu": 0.0}, "threshold_shift_V": -0.301, "largest_force_left_eV_per_angstrom": 0.093, "dopants": {"B": {"effective_coordination_number": 3.1, "oxygen_bond_angstrom": 1.389, "share_of_its_oxygens_on_Si": 0.18, "share_of_its_oxygens_on_Hf": 0.76}, "Lu": {"effective_coordination_number": 4.74, "oxygen_bond_angstrom": 2.186, "share_of_its_oxygens_on_Si": 0.3, "share_of_its_oxygens_on_Hf": 0.6}}, "Si_O_Si_bridges": 45, "oxygens_on_one_Si": 6, "O_O_bonds": 0}, "structure_from_the_learned_potentials": {"cell_angstrom": [10.5, 10.5, 29.0], "elements": "O Si O Si O O Si Si O Si O Si O O O O Si O O O O Si Si O O O Si O O O O O Si O O O O Si O O O O Si O O Si Si Si O O O Si O O Si O O O O O O Si Si O O O O O Si Si Si Si O Hf O O Hf O O O Hf Hf O O O Hf O Hf O Hf O O Hf O O O O Hf O O O O O Hf Hf O O Hf Hf O O Hf Hf O Hf O O Hf O O O O O O O O Hf O Hf O Hf O O O O O O Hf O O O Hf Hf Hf O B O O O O O O O Lu O B B O B O O B B Lu", "tags": "00111000011111000101011110011001010101110110101111110011011000000000001111222222211212111121222212111111212122222222212111122221112212121111211111111111111111111111", "positions_angstrom": [[10.264, 2.8, 5.583], [2.263, 7.018, 7.127], [2.657, 3.934, 12.587], [7.706, 10.446, 12.285], [4.302, 7.361, 10.901], [3.798, 2.827, 8.372], [10.419, 5.594, 7.622], [8.931, 3.667, 6.091], [3.517, 6.931, 6.124], [5.505, 6.376, 11.369], [3.08, 1.662, 10.635], [3.146, 3.008, 9.791], [4.933, 5.323, 12.502], [4.935, 0.123, 11.095], [2.628, 7.058, 8.708], [5.298, 7.05, 7.948], [6.586, 6.3, 8.54], [9.163, 9.953, 12.709], [7.691, 7.498, 8.605], [8.943, 6.292, 10.626], [1.378, 5.684, 6.944], [0.189, 0.053, 12.794], [3.991, 1.176, 11.909], [9.078, 2.474, 10.045], [0.615, 0.184, 11.215], [4.754, 1.205, 6.431], [3.985, 2.627, 6.768], [7.296, 9.973, 10.748], [1.016, 9.405, 13.608], [5.816, 10.239, 8.401], [1.142, 0.468, 6.213], [3.119, 0.88, 13.184], [9.658, 3.0, 8.653], [4.902, 2.522, 12.422], [2.437, 2.69, 6.219], [1.711, 3.707, 10.063], [10.167, 6.987, 8.399], [8.078, 5.624, 11.821], [6.548, 1.888, 9.931], [6.693, 9.892, 13.44], [7.506, 3.908, 5.305], [1.95, 8.6, 10.656], [6.107, 0.289, 9.954], [3.308, 9.922, 7.523], [0.311, 1.455, 13.55], [5.055, 7.336, 6.361], [0.709, 9.506, 10.132], [9.083, 7.438, 9.493], [6.138, 5.774, 9.987], [7.744, 1.581, 12.213], [9.75, 8.759, 10.114], [1.59, 4.574, 11.417], [1.452, 8.335, 6.619], [1.031, 9.946, 8.619], [2.769, 7.274, 10.311], [4.162, 4.081, 10.469], [5.306, 8.948, 6.137], [2.031, 6.084, 11.136], [6.901, 6.742, 12.129], [5.923, 6.235, 5.495], [10.247, 4.506, 8.805], [1.723, 9.815, 7.198], [6.281, 4.722, 6.066], [6.855, 5.044, 7.556], [4.933, 3.802, 6.138], [8.547, 2.899, 7.474], [9.44, 5.187, 6.401], [0.447, 2.175, 8.068], [0.943, 2.064, 6.498], [4.836, 10.209, 7.095], [4.263, 3.946, 12.071], [7.701, 2.556, 10.92], [1.443, 3.504, 16.142], [1.541, 9.433, 18.804], [0.54, 6.407, 23.631], [0.534, 8.848, 23.693], [9.289, 2.461, 23.27], [2.285, 6.456, 21.673], [4.035, 6.406, 23.63], [2.286, 1.208, 21.689], [2.285, 7.702, 23.262], [7.72, 2.075, 17.031], [9.251, 9.175, 15.29], [9.286, 9.181, 21.88], [0.42, 4.793, 14.356], [5.788, 2.46, 23.27], [5.103, 9.295, 17.749], [5.296, 1.425, 19.548], [8.72, 0.268, 17.901], [2.224, 6.209, 19.536], [5.783, 6.46, 21.672], [2.132, 5.006, 17.969], [0.538, 5.043, 22.155], [2.286, 3.926, 21.873], [7.537, 8.849, 23.695], [0.537, 3.605, 23.689], [7.386, 10.481, 20.026], [9.286, 7.704, 23.263], [8.14, 2.662, 18.893], [0.689, 7.584, 19.263], [0.584, 9.361, 17.164], [2.973, 1.595, 16.044], [8.139, 7.687, 18.428], [9.481, 6.442, 19.488], [4.036, 10.295, 22.171], [0.523, 2.254, 18.726], [9.289, 6.456, 21.676], [7.682, 5.777, 16.908], [7.538, 10.296, 22.173], [5.788, 3.931, 21.876], [7.538, 1.163, 23.648], [2.287, 2.458, 23.271], [0.536, 10.295, 22.172], [9.29, 3.926, 21.871], [7.54, 5.043, 22.152], [0.54, 1.161, 23.647], [4.035, 8.847, 23.691], [9.444, 1.306, 19.507], [4.038, 1.161, 23.646], [6.128, 1.172, 17.773], [4.082, 5.448, 20.01], [7.462, 3.935, 16.355], [2.611, 0.485, 17.965], [5.788, 9.185, 21.883], [7.54, 3.606, 23.686], [5.787, 1.212, 21.689], [5.786, 7.703, 23.262], [2.269, 6.976, 15.907], [7.172, 9.474, 18.303], [5.786, 6.274, 17.494], [4.036, 5.042, 22.154], [2.285, 9.181, 21.88], [7.609, 5.455, 19.885], [9.287, 1.207, 21.69], [0.367, 10.333, 20.065], [7.535, 6.408, 23.626], [5.692, 8.245, 19.624], [2.213, 2.71, 17.857], [0.512, 5.205, 20.086], [3.928, 2.659, 19.036], [4.036, 3.604, 23.687], [0.884, 5.437, 16.262], [1.169, 8.704, 15.41], [5.816, 6.309, 19.547], [7.563, 4.102, 11.431], [8.311, 10.202, 15.486], [4.291, 10.21, 19.889], [8.486, 1.019, 15.442], [7.031, 9.67, 15.804], [8.929, 5.509, 13.209], [10.29, 7.146, 15.403], [3.292, 8.134, 18.912], [7.932, 7.097, 15.494], [4.288, 7.841, 16.389], [9.664, 5.584, 17.579], [2.928, 0.368, 16.616], [4.563, 8.971, 19.061], [0.133, 4.429, 12.046], [6.292, 9.279, 14.608], [2.977, 9.635, 16.001], [5.316, 8.397, 14.735], [10.164, 4.922, 13.261], [9.082, 7.784, 15.371], [1.958, 2.394, 14.223]]}, "structure_after_r2SCAN": {"cell_angstrom": [10.5, 10.5, 29.0], "elements": "O Si O Si O O Si Si O Si O Si O O O O Si O O O O Si Si O O O Si O O O O O Si O O O O Si O O O O Si O O Si Si Si O O O Si O O Si O O O O O O Si Si O O O O O Si Si Si Si O Hf O O Hf O O O Hf Hf O O O Hf O Hf O Hf O O Hf O O O O Hf O O O O O Hf Hf O O Hf Hf O O Hf Hf O Hf O O Hf O O O O O O O O Hf O Hf O Hf O O O O O O Hf O O O Hf Hf Hf O B O O O O O O O Lu O B B O B O O B B Lu", "tags": "00111000011111000101011110011001010101110110101111110011011000000000001111222222211212111121222212111111212122222222212111122221112212121111211111111111111111111111", "positions_angstrom": [[10.264, 2.8, 5.583], [2.263, 7.018, 7.127], [2.634, 3.924, 12.549], [7.676, 10.417, 12.258], [4.289, 7.341, 10.914], [3.798, 2.827, 8.372], [10.419, 5.594, 7.622], [8.931, 3.667, 6.091], [3.517, 6.931, 6.124], [5.491, 6.352, 11.373], [3.067, 1.659, 10.621], [3.156, 3.006, 9.785], [4.918, 5.3, 12.513], [4.915, 0.112, 11.074], [2.628, 7.058, 8.708], [5.298, 7.05, 7.948], [6.586, 6.3, 8.54], [9.124, 9.893, 12.66], [7.691, 7.498, 8.605], [8.924, 6.282, 10.615], [1.378, 5.684, 6.944], [0.148, -0.012, 12.755], [3.958, 1.143, 11.895], [9.073, 2.461, 10.04], [0.589, 0.19, 11.19], [4.754, 1.205, 6.431], [3.985, 2.627, 6.768], [7.274, 9.957, 10.722], [0.962, 9.304, 13.521], [5.816, 10.239, 8.401], [1.142, 0.468, 6.213], [3.054, 0.823, 13.135], [9.658, 3.0, 8.653], [4.857, 2.487, 12.448], [2.437, 2.69, 6.219], [1.735, 3.726, 10.016], [10.167, 6.987, 8.399], [8.063, 5.599, 11.8], [6.532, 1.883, 9.928], [6.655, 9.845, 13.395], [7.506, 3.908, 5.305], [1.951, 8.606, 10.656], [6.092, 0.287, 9.945], [3.308, 9.922, 7.523], [0.246, 1.372, 13.541], [5.055, 7.336, 6.361], [0.704, 9.5, 10.124], [9.08, 7.435, 9.49], [6.129, 5.77, 9.984], [7.723, 1.555, 12.203], [9.751, 8.748, 10.113], [1.582, 4.572, 11.375], [1.452, 8.335, 6.619], [1.031, 9.946, 8.619], [2.761, 7.276, 10.31], [4.189, 4.053, 10.476], [5.306, 8.948, 6.137], [2.009, 6.09, 11.13], [6.888, 6.711, 12.134], [5.923, 6.235, 5.495], [10.247, 4.506, 8.805], [1.723, 9.815, 7.198], [6.281, 4.722, 6.066], [6.855, 5.044, 7.556], [4.933, 3.802, 6.138], [8.547, 2.899, 7.474], [9.44, 5.187, 6.401], [0.447, 2.175, 8.068], [0.943, 2.064, 6.498], [4.836, 10.209, 7.095], [4.252, 3.92, 12.077], [7.693, 2.535, 10.91], [1.293, 3.327, 16.088], [1.488, 9.276, 18.708], [0.406, 6.231, 23.491], [0.401, 8.672, 23.552], [9.156, 2.285, 23.13], [2.152, 6.28, 21.532], [3.902, 6.23, 23.489], [2.153, 1.032, 21.548], [2.152, 7.526, 23.121], [7.645, 1.96, 16.872], [9.214, 9.017, 15.188], [9.152, 9.005, 21.739], [0.423, 4.653, 14.265], [5.655, 2.284, 23.13], [5.014, 9.183, 17.636], [5.174, 1.204, 19.418], [8.636, 0.103, 17.783], [2.115, 6.045, 19.405], [5.65, 6.284, 21.531], [2.057, 4.832, 17.857], [0.405, 4.867, 22.014], [2.153, 3.75, 21.733], [7.404, 8.673, 23.554], [0.404, 3.429, 23.549], [7.224, 10.36, 19.877], [9.153, 7.528, 23.122], [8.222, 2.584, 18.642], [0.597, 7.425, 19.116], [0.546, 9.233, 17.065], [2.939, 1.482, 15.949], [8.058, 7.54, 18.301], [9.378, 6.277, 19.349], [3.903, 10.119, 22.03], [0.499, 2.044, 18.658], [9.156, 6.28, 21.535], [7.573, 5.633, 16.783], [7.404, 10.12, 22.032], [5.655, 3.755, 21.735], [7.405, 0.987, 23.507], [2.154, 2.282, 23.13], [0.403, 10.119, 22.031], [9.157, 3.75, 21.731], [7.407, 4.867, 22.012], [0.407, 0.985, 23.507], [3.901, 8.671, 23.55], [9.365, 1.138, 19.358], [3.905, 0.985, 23.506], [6.059, 1.093, 17.661], [3.964, 5.277, 19.88], [7.326, 3.815, 16.191], [2.562, 0.319, 17.84], [5.654, 9.009, 21.743], [7.407, 3.43, 23.545], [5.654, 1.036, 21.548], [5.653, 7.527, 23.121], [2.198, 6.829, 15.815], [7.085, 9.314, 18.148], [5.674, 6.159, 17.353], [3.903, 4.866, 22.014], [2.152, 9.005, 21.739], [7.477, 5.295, 19.727], [9.154, 1.031, 21.549], [0.252, 10.14, 19.932], [7.402, 6.232, 23.485], [5.613, 8.08, 19.481], [2.145, 2.534, 17.76], [0.398, 5.046, 19.946], [3.845, 2.496, 18.958], [3.903, 3.428, 23.546], [0.802, 5.285, 16.187], [1.097, 8.561, 15.31], [5.69, 6.147, 19.408], [7.54, 4.08, 11.416], [8.31, 10.066, 15.415], [4.133, 9.995, 19.781], [8.506, 0.875, 15.347], [7.015, 9.562, 15.754], [8.934, 5.457, 13.174], [10.224, 6.982, 15.323], [3.228, 7.933, 18.748], [7.859, 6.964, 15.389], [4.199, 7.697, 16.28], [9.551, 5.416, 17.451], [2.874, 0.234, 16.487], [4.478, 8.799, 18.935], [0.111, 4.394, 11.955], [6.266, 9.204, 14.551], [2.907, 9.512, 15.853], [5.294, 8.318, 14.667], [10.155, 4.846, 13.184], [9.023, 7.627, 15.278], [1.888, 2.347, 14.162]]}, "run_times": ["melt and quench of 2 cells with the learned potential PET-MAD, 64 runs (164 atoms): 1,990 to 3,538 s each on 4 vCPUs (AMD EPYC, Intel Xeon).", "r²SCAN relaxation, 128 runs (164 atoms): 103 to 1,039 s each on 16 vCPUs (AMD EPYC, Intel Xeon).", "HSE06 single point, 4 runs (164 atoms): 439 to 869 s each on 16 vCPUs (AMD EPYC, Intel Xeon)."]}